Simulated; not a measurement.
{"formula": "LiCaAlF6", "space_group": "P-31c", "property": "electric field gradients and quadrupole couplings", "method": {"name": "r²SCAN", "program": "dft", "known_error": "In our tests on 74 crystals, 83 quadrupole couplings of various elements lay typically 10% from the measured ones, and within 25% four times in five, though small ones can be far off."}, "notes": ["The gradients are for atoms at rest. Vzz is the tensor's principal value of largest size. A coupling is the size of eQVzz/h, for the isotope's tabulated quadrupole moment Q (Stone, IAEA, INDC(NDS)-0833, 2021).", "The remaining notes are on the crystal's structure and ground state.", "The gap of a halide in r²SCAN is typically 25 to 35% too narrow, by our tests."], "structure": {"cell": {"a": 4.987, "c": 9.653}, "sites": [["Li", "2c", "1/3", "2/3", 0.25], ["Ca", "2b", 0, 0, 0], ["Al", "2d", "2/3", "1/3", 0.25], ["F", "12i", 0.0284, 0.3755, 0.6434]], "relaxed_in": "r²SCAN", "starting_structure": "a measured one from the Crystallography Open Database"}, "values": {"sites": {"Li": {"Vzz_1e21_V_per_m2": 0.0}, "Ca": {"Vzz_1e21_V_per_m2": -1.16, "asymmetry": 0.0, "isotope": "43Ca", "quadrupole_coupling_size_MHz": 1.14, "highest_NQR_line_MHz": 0.245}, "Al": {"Vzz_1e21_V_per_m2": 0.097, "asymmetry": 0.0, "Vzz_axis": "along c", "isotope": "27Al", "quadrupole_coupling_size_MHz": 0.342, "highest_NQR_line_MHz": 0.103}, "F": {"Vzz_1e21_V_per_m2": 6.04, "asymmetry": 0.45}}}, "ground_state": {"method": "r²SCAN", "program": "dft", "energy_above_hull_meV_per_atom": 0, "magnetic_order": "none"}, "notes_on_the_results": {"notes": ["By Löwdin's projections, Al's p orbital along the axis of Vzz holds 0.37 electrons, and the two across it 0.38 each on average. These counts move charge from anions to cations, so they compare only between sites with like neighbours, and to about 0.03 electron. In our tests an imbalance of under 0.2 electron followed the gradient poorly.", "At Li, Vzz is under 0.005 in size, and is counted as zero."]}, "run_times": {"this_property": ["r²SCAN single point with electric field gradients (18 atoms, 256 k-points): 9 s on 4 vCPUs (AMD EPYC).", "r²SCAN single point (18 atoms, 256 k-points): 18 s on 4 vCPUs (AMD EPYC).", "Together these used 1.8 vCPU-minutes."]}}